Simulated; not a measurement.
{"formula": "NaScGe2O6", "space_group": "C2/c", "property": "relaxed structure and formation energy", "method": {"name": "r²SCAN", "program": "dft", "known_error": "On oxides and halides in our tests, it missed measured formation enthalpies by 0.07 eV per atom and volumes by 1% on average. Its competing phases and elements may have used one too. Put on one zero, their energies agreed within 0.13 meV per atom in nine of ten, but about one magnetic run in fifty ended in another state."}, "notes": ["A learned potential took the relaxation's first steps, and DFT finished it. No distortion of lower symmetry was looked for, except any that an order of spins or orbitals brings, so the crystal may be unstable against one.", "The hull is built from a list of measured and predicted phases of these elements, in the same method. Most of those were relaxed by a learned potential and then loosely by DFT, which in a few left the potential's cell as it was.", "In our tests the cohesive energies of 22 transition metals missed by 0.4 eV per atom on average, and a compound carries its elements' errors in proportion.", "A label such as O1 counts that element's sites, in the structure's order.", "The formation energy is relative to bcc Na, hcp Sc (ferromagnetic in r²SCAN, unlike the real metal; the moments lower that metal by about 40 meV per Sc atom), diamond Ge and O₂ molecules.", "Our list of phases has no other structure of this formula, so none was compared.", "The gap in r²SCAN is typically 20 to 30% too narrow, by our tests."], "structure": {"cell": {"a": 10.213, "b": 9.132, "c": 5.583, "beta": 107.47}, "sites": [["Na", "4e", 0, 0.1977, 0.25], ["Sc", "4e", 0, 0.599, 0.25], ["Ge", "8f", 0.2107, 0.0917, 0.7586], ["O", "8f", 0.1104, 0.4185, 0.1379], ["O", "8f", 0.1397, 0.0088, 0.9773], ["O", "8f", 0.1408, 0.2635, 0.6882]], "relaxed_in": "r²SCAN", "before_relaxation": {"source": "a measured one from the Crystallography Open Database", "space_group": "C2/c", "cell": {"a": 10.171, "b": 9.155, "c": 5.572, "beta": 107.31}, "sites": [["Na", "4e", 0, 0.1966, 0.25], ["Sc", "4e", 0, 0.5987, 0.25], ["Ge", "8f", 0.2101, 0.0915, 0.7598], ["O", "8f", 0.1106, 0.4202, 0.1369], ["O", "8f", 0.1405, 0.0099, 0.981], ["O", "8f", 0.1411, 0.2628, 0.6896]]}}, "values": {"formation_energy_eV_per_atom": -2.426, "energy_above_hull_meV_per_atom": 0, "cohesive_energy_eV_per_atom": 5.42, "band_gap_eV": 4.5, "gap_is_direct": false, "least_direct_gap_eV": 4.54, "density_g_per_cm3": 4.13, "volume_Å3_per_atom": 12.42, "magnetic_order": "none", "dimensions_of_bonding": 3, "is_polar": false, "nearest_neighbours_Å": {"Ge–O": 1.72, "Sc–O": 2.02, "Na–O": 2.47}, "neighbours": {"Na": "8 O (6 at 2.47 to 2.51 and 2 at 2.94 Å)", "Sc": "6 O (2 at 2.02, 2 at 2.13 and 2 at 2.19 Å) [ScO₆ octahedron, angles 79 to 103°]", "Ge": "4 O at 1.72 to 1.78 Å [GeO₄ tetrahedron, angles 104 to 116°]", "O1": "1 Ge at 1.75 Å, 2 Sc at 2.13 and 2.19 Å and 1 Na at 2.48 Å", "O2": "2 Ge at 1.77 and 1.78 Å (134° apart) and 2 Na at 2.47 and 2.94 Å", "O3": "1 Ge at 1.72 Å, 1 Sc at 2.02 Å (Ge–O–Sc 143°) and 1 Na at 2.51 Å"}, "shortest_distances_of_other_pairs_Å": {"Na–Ge": 3.16, "Ge–Ge": 3.26, "Sc–Sc": 3.33, "Na–Sc": 3.35, "Sc–Ge": 3.38}, "lowest_mixture_of_other_formulas": [{"formula": "NaScGeO4", "space_group": "Pnma", "share_of_atoms": 0.389, "formation_energy_eV_per_atom": -2.638, "structure_is_by_analogy": true}, {"formula": "Na4Ge9O20", "space_group": "I4_1/a", "share_of_atoms": 0.367, "formation_energy_eV_per_atom": -1.894, "structure_is_from": "the Materials Project"}, {"formula": "Sc2Ge2O7", "space_group": "Fd-3m", "share_of_atoms": 0.244, "formation_energy_eV_per_atom": -2.771, "structure_is_from": "the Materials Project"}], "energy_above_that_mixture_meV_per_atom": -29}, "measured": ["Measured at an unlisted temperature: a = 10.171 Å, b = 9.155 Å, c = 5.572 Å and β = 107.31° (Redhammer and Tippelt, Acta Crystallographica C, 2014; COD 2019640). The relaxed volume is 0.3% larger. In the measured cell, the relaxed fractional coordinates put every atom within 0.03 Å of its measured place.", "Measured: volume 12.38 Å³/atom (293 K, diffraction)."], "notes_on_the_results": {"notes": ["Through its 8 O, Na shares edges with 2 Na, 3 Sc and 4 Ge, and corners with 4 Ge. Through its 6 O, Sc shares edges with 3 Na and 2 Sc, and corners with 6 Ge. Through its 4 O, Ge shares edges with 2 Na, and corners with 2 Na, 3 Sc and 2 Ge (Ge–O–Ge 134°).", "The relaxed crystal is itself among the listed phases, one from the Materials Project, and the Materials Project or the COD lists a sample in its space group.", "No moments survive from a start with parallel spins.", "The band gap is indirect, from the zone-boundary point k = (1, 0, 0) to Γ. The least direct gap lies at Γ. Here k is in the reciprocal axes of the conventional cell."]}, "run_times": {"relaxation_and_ground_state": ["r²SCAN single point, 2 runs (20 atoms): 23 s (168 k-points) and 38 s (36 k-points, spin-polarised) on 4 vCPUs.", "r²SCAN relaxation (20 atoms, 36 k-points, 4 steps): 28 s on 4 vCPUs (AMD EPYC 7R43).", "r²SCAN single point with band energies (20 atoms, 36 k-points, bands at 87 k-points): 16 s on 4 vCPUs (AMD EPYC 9R45).", "r²SCAN single point with band energies (20 atoms, 36 k-points, bands at 10 k-points): 3 s on one H100 GPU.", "Together these used 7.0 vCPU-minutes and 3 s of an H100."]}}